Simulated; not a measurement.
{"series": "A molecule breaks one of a surface atom's bonds (the etchant: HF; the proton's relay: H₂O; the surface: bare α-quartz SiO₂(0001), closed by siloxane bridges; the site: 1; the atom's end groups at first: none; the kind of bond: one to the solid; the earlier steps' gas: HF)", "what_changes": "the number of earlier steps on that atom", "about": "These values are gathered from the members' own records, and the series may have further members that aren't given here. A pair of members is compared in the methods that have both. The methods disagree on it if two put it in opposite orders, each by more than any stated margin, and it's otherwise too close to tell if one is within that margin. Signs are counted likewise. A percentage is null where the mean size is within the margin. Agreement between methods doesn't show that they're right.", "quantities": [{"quantity": "the barrier from the lowest earlier minimum on the surface to the saddle, in eV", "methods_and_checks": ["Plane-wave PAW DFT on slabs in VASP 6.6.1, with no zero-point terms. A learned potential proposed the structures, r²SCAN+rVV10 converged them, and any other method is a single point on those. Where 17 saddles from the same search were set against experiments, mostly for small molecules on silicon and metals, r²SCAN+rVV10's energy from the gas was off by 0.38 eV on average (70% of their mean size), and too low in 16. Against seven measured activation energies of eliminations from silanes, halodisilanes and germanes in the gas, r²SCAN+rVV10 with zero-point terms was off by 0.18 eV on average (8%), and missed our mark on the changes between like reactions (0.28 eV off, or about 100% of their mean size). On those molecules ωB97M-V (7%) and CCSD(T) (5%) met our marks. The highest step of one atom's removal didn't predict the measured activation energies of eight whole etches of Si and SiO₂, and missed our mark. Three of those, all by halogens or their atoms, had a stage for which no path to a stable product was found, and the other five were off by 0.8 eV on average (about 80%). These checks, and any counts of repeated searches, are from calculations in our DFT code, another code. The quickest 26 of 28 steps that were searched afresh in both codes had the same sort of outcome, though in one a search found only a part of the path. Their r²SCAN+rVV10 barriers and other energies differed by a mean 0.018 eV (under 2%), and by at most 0.05 eV but for two reaction energies (0.13 and 0.28 eV), whose searches probably found different products. The other 2 weren't compared. RPBE has no dispersion term, so can put a state that dispersion binds, as it does a large adsorbed molecule, far too high. The methods' agreement is therefore also counted without it. A value “on a cluster” is a hybrid's on the slab, corrected to the named method on a cluster that is cut from it, and so isn't independent of that hybrid's."], "members": [{"member": "0, (*O)₄Si, bond to *O (a back bond)", "note": "No saddle was found, and the barrier is unknown."}, {"member": "1, (*O)₃SiF, bond to *O (a back bond)", "note": "Its own record lists a doubt.", "r²SCAN+rVV10": 0.59, "CCSD(T) on a cluster": 0.7, "HSE06-D3(BJ)": 0.69, "rev-vdW-DF2": 0.6, "RPBE": 0.83, "ωB97M-V on a cluster": 0.63}, {"member": "2, (*O)₂SiF₂, bond to *O (a back bond)", "note": "Its own record lists a doubt.", "r²SCAN+rVV10": 0.29, "CCSD(T) on a cluster": 0.47, "HSE06-D3(BJ)": 0.4, "rev-vdW-DF2": 0.29, "RPBE": 0.66, "ωB97M-V on a cluster": 0.38}, {"member": "3, (*O)SiF₃, bond to *O (a back bond)", "note": "Its own record lists a doubt.", "r²SCAN+rVV10": 0.55, "CCSD(T) on a cluster": 0.72, "HSE06-D3(BJ)": 0.66, "rev-vdW-DF2": 0.56, "RPBE": 0.82, "ωB97M-V on a cluster": 0.65}], "agreement": {"margin": 0.03, "all methods but CCSD(T) on a cluster and RPBE and ωB97M-V on a cluster": {"on_each_member's_sign": {"agree": 3, "disagree": 0}, "on_each_pair's_order": {"agree": 2, "disagree": 0, "too_close_to_tell": 1}}, "all methods": {"on_each_member's_sign": {"agree": 3, "disagree": 0}, "on_each_pair's_order": {"agree": 2, "disagree": 0, "too_close_to_tell": 1}}, "HSE06-D3(BJ) against r²SCAN+rVV10": {"on_each_member's_sign": {"agree": 3, "disagree": 0}, "on_each_pair's_order": {"agree": 2, "disagree": 0, "too_close_to_tell": 1}, "mean_difference": 0.107, "mean_absolute_difference_as_percent_of_the_mean_size": 22.4, "mean_absolute_difference_in_changes_between_members_as_percent_of_their_mean_size": 3.3}, "rev-vdW-DF2 against r²SCAN+rVV10": {"on_each_member's_sign": {"agree": 3, "disagree": 0}, "on_each_pair's_order": {"agree": 3, "disagree": 0}, "mean_difference": 0.00667, "mean_absolute_difference_as_percent_of_the_mean_size": 1.4, "mean_absolute_difference_in_changes_between_members_as_percent_of_their_mean_size": 3.3}, "CCSD(T) on a cluster against r²SCAN+rVV10": {"on_each_member's_sign": {"agree": 3, "disagree": 0}, "on_each_pair's_order": {"agree": 2, "disagree": 0, "too_close_to_tell": 1}, "mean_difference": 0.153, "mean_absolute_difference_as_percent_of_the_mean_size": 32.2, "mean_absolute_difference_in_changes_between_members_as_percent_of_their_mean_size": 23.3}, "RPBE against r²SCAN+rVV10": {"on_each_member's_sign": {"agree": 3, "disagree": 0}, "on_each_pair's_order": {"agree": 2, "disagree": 0, "too_close_to_tell": 1}, "mean_difference": 0.293, "mean_absolute_difference_as_percent_of_the_mean_size": 61.5, "mean_absolute_difference_in_changes_between_members_as_percent_of_their_mean_size": 43.3}, "ωB97M-V on a cluster against r²SCAN+rVV10": {"on_each_member's_sign": {"agree": 3, "disagree": 0}, "on_each_pair's_order": {"agree": 2, "disagree": 0, "too_close_to_tell": 1}, "mean_difference": 0.0767, "mean_absolute_difference_as_percent_of_the_mean_size": 16.1, "mean_absolute_difference_in_changes_between_members_as_percent_of_their_mean_size": 20.0}}}, {"quantity": "the largest rise on the whole way from the reactants to the products, any desorption included, in eV", "methods_and_checks": ["Plane-wave PAW DFT on slabs in VASP 6.6.1, with no zero-point terms. A learned potential proposed the structures, r²SCAN+rVV10 converged them, and any other method is a single point on those. Where 17 saddles from the same search were set against experiments, mostly for small molecules on silicon and metals, r²SCAN+rVV10's energy from the gas was off by 0.38 eV on average (70% of their mean size), and too low in 16. Against seven measured activation energies of eliminations from silanes, halodisilanes and germanes in the gas, r²SCAN+rVV10 with zero-point terms was off by 0.18 eV on average (8%), and missed our mark on the changes between like reactions (0.28 eV off, or about 100% of their mean size). On those molecules ωB97M-V (7%) and CCSD(T) (5%) met our marks. The highest step of one atom's removal didn't predict the measured activation energies of eight whole etches of Si and SiO₂, and missed our mark. Three of those, all by halogens or their atoms, had a stage for which no path to a stable product was found, and the other five were off by 0.8 eV on average (about 80%). These checks, and any counts of repeated searches, are from calculations in our DFT code, another code. The quickest 26 of 28 steps that were searched afresh in both codes had the same sort of outcome, though in one a search found only a part of the path. Their r²SCAN+rVV10 barriers and other energies differed by a mean 0.018 eV (under 2%), and by at most 0.05 eV but for two reaction energies (0.13 and 0.28 eV), whose searches probably found different products. The other 2 weren't compared. RPBE has no dispersion term, so can put a state that dispersion binds, as it does a large adsorbed molecule, far too high. The methods' agreement is therefore also counted without it. A value “on a cluster” is a hybrid's on the slab, corrected to the named method on a cluster that is cut from it, and so isn't independent of that hybrid's."], "members": [{"member": "0, (*O)₄Si, bond to *O (a back bond)", "note": "No saddle was found, and the barrier is unknown."}, {"member": "1, (*O)₃SiF, bond to *O (a back bond)", "note": "Its own record lists a doubt. It includes the relay's own desorption. In r²SCAN+rVV10 its surface after the step lies 0.53 eV above the lowest product found, so a better way to the gas may need up to that much less.", "r²SCAN+rVV10": 1.04, "CCSD(T) on a cluster": 0.99, "HSE06-D3(BJ)": 1.07, "rev-vdW-DF2": 0.99, "RPBE": 0.83, "ωB97M-V on a cluster": 0.98}, {"member": "2, (*O)₂SiF₂, bond to *O (a back bond)", "note": "Its own record lists a doubt. It includes the relay's own desorption. In r²SCAN+rVV10 its surface after the step lies 0.20 eV above the lowest product found, so a better way to the gas may need up to that much less.", "r²SCAN+rVV10": 0.65, "CCSD(T) on a cluster": 0.54, "HSE06-D3(BJ)": 0.6, "rev-vdW-DF2": 0.59, "RPBE": 0.66, "ωB97M-V on a cluster": 0.57}, {"member": "3, (*O)SiF₃, bond to *O (a back bond)", "note": "Its own record lists a doubt. It includes the relay's own desorption.", "r²SCAN+rVV10": 0.95, "CCSD(T) on a cluster": 0.82, "HSE06-D3(BJ)": 0.88, "rev-vdW-DF2": 0.8, "RPBE": 0.82, "ωB97M-V on a cluster": 0.84}], "agreement": {"margin": 0.03, "all methods but CCSD(T) on a cluster and RPBE and ωB97M-V on a cluster": {"on_each_member's_sign": {"agree": 3, "disagree": 0}, "on_each_pair's_order": {"agree": 3, "disagree": 0}}, "all methods": {"on_each_member's_sign": {"agree": 3, "disagree": 0}, "on_each_pair's_order": {"agree": 2, "disagree": 0, "too_close_to_tell": 1}}, "HSE06-D3(BJ) against r²SCAN+rVV10": {"on_each_member's_sign": {"agree": 3, "disagree": 0}, "on_each_pair's_order": {"agree": 3, "disagree": 0}, "mean_difference": -0.03, "mean_absolute_difference_as_percent_of_the_mean_size": 5.7, "mean_absolute_difference_in_changes_between_members_as_percent_of_their_mean_size": 25.6}, "rev-vdW-DF2 against r²SCAN+rVV10": {"on_each_member's_sign": {"agree": 3, "disagree": 0}, "on_each_pair's_order": {"agree": 3, "disagree": 0}, "mean_difference": -0.0867, "mean_absolute_difference_as_percent_of_the_mean_size": 9.8, "mean_absolute_difference_in_changes_between_members_as_percent_of_their_mean_size": 25.6}, "CCSD(T) on a cluster against r²SCAN+rVV10": {"on_each_member's_sign": {"agree": 3, "disagree": 0}, "on_each_pair's_order": {"agree": 3, "disagree": 0}, "mean_difference": -0.0967, "mean_absolute_difference_as_percent_of_the_mean_size": 11.0, "mean_absolute_difference_in_changes_between_members_as_percent_of_their_mean_size": 20.5}, "RPBE against r²SCAN+rVV10": {"on_each_member's_sign": {"agree": 3, "disagree": 0}, "on_each_pair's_order": {"agree": 2, "disagree": 0, "too_close_to_tell": 1}, "mean_difference": -0.11, "mean_absolute_difference_as_percent_of_the_mean_size": 13.3, "mean_absolute_difference_in_changes_between_members_as_percent_of_their_mean_size": 56.4}, "ωB97M-V on a cluster against r²SCAN+rVV10": {"on_each_member's_sign": {"agree": 3, "disagree": 0}, "on_each_pair's_order": {"agree": 3, "disagree": 0}, "mean_difference": -0.0833, "mean_absolute_difference_as_percent_of_the_mean_size": 9.5, "mean_absolute_difference_in_changes_between_members_as_percent_of_their_mean_size": 12.8}}}, {"quantity": "the saddle's energy from the gas, in eV", "methods_and_checks": ["Plane-wave PAW DFT on slabs in VASP 6.6.1, with no zero-point terms. A learned potential proposed the structures, r²SCAN+rVV10 converged them, and any other method is a single point on those. Where 17 saddles from the same search were set against experiments, mostly for small molecules on silicon and metals, r²SCAN+rVV10's energy from the gas was off by 0.38 eV on average (70% of their mean size), and too low in 16. Against seven measured activation energies of eliminations from silanes, halodisilanes and germanes in the gas, r²SCAN+rVV10 with zero-point terms was off by 0.18 eV on average (8%), and missed our mark on the changes between like reactions (0.28 eV off, or about 100% of their mean size). On those molecules ωB97M-V (7%) and CCSD(T) (5%) met our marks. The highest step of one atom's removal didn't predict the measured activation energies of eight whole etches of Si and SiO₂, and missed our mark. Three of those, all by halogens or their atoms, had a stage for which no path to a stable product was found, and the other five were off by 0.8 eV on average (about 80%). These checks, and any counts of repeated searches, are from calculations in our DFT code, another code. The quickest 26 of 28 steps that were searched afresh in both codes had the same sort of outcome, though in one a search found only a part of the path. Their r²SCAN+rVV10 barriers and other energies differed by a mean 0.018 eV (under 2%), and by at most 0.05 eV but for two reaction energies (0.13 and 0.28 eV), whose searches probably found different products. The other 2 weren't compared. RPBE has no dispersion term, so can put a state that dispersion binds, as it does a large adsorbed molecule, far too high. The methods' agreement is therefore also counted without it. A value “on a cluster” is a hybrid's on the slab, corrected to the named method on a cluster that is cut from it, and so isn't independent of that hybrid's."], "members": [{"member": "0, (*O)₄Si, bond to *O (a back bond)", "note": "No saddle was found, and the barrier is unknown."}, {"member": "1, (*O)₃SiF, bond to *O (a back bond)", "note": "Its own record lists a doubt.", "r²SCAN+rVV10": -0.33, "CCSD(T) on a cluster": -0.01, "HSE06-D3(BJ)": -0.11, "rev-vdW-DF2": -0.22, "RPBE": 0.54, "ωB97M-V on a cluster": -0.13}, {"member": "2, (*O)₂SiF₂, bond to *O (a back bond)", "note": "Its own record lists a doubt.", "r²SCAN+rVV10": -0.65, "CCSD(T) on a cluster": -0.25, "HSE06-D3(BJ)": -0.39, "rev-vdW-DF2": -0.52, "RPBE": 0.4, "ωB97M-V on a cluster": -0.41}, {"member": "3, (*O)SiF₃, bond to *O (a back bond)", "note": "Its own record lists a doubt.", "r²SCAN+rVV10": -0.36, "CCSD(T) on a cluster": 0.04, "HSE06-D3(BJ)": -0.09, "rev-vdW-DF2": -0.21, "RPBE": 0.63, "ωB97M-V on a cluster": -0.12}], "agreement": {"margin": 0.03, "all methods but CCSD(T) on a cluster and RPBE and ωB97M-V on a cluster": {"on_each_member's_sign": {"agree": 3, "disagree": 0}, "on_each_pair's_order": {"agree": 2, "disagree": 0, "too_close_to_tell": 1}}, "all methods": {"on_each_member's_sign": {"agree": 0, "disagree": 3}, "on_each_pair's_order": {"agree": 2, "disagree": 0, "too_close_to_tell": 1}}, "HSE06-D3(BJ) against r²SCAN+rVV10": {"on_each_member's_sign": {"agree": 3, "disagree": 0}, "on_each_pair's_order": {"agree": 2, "disagree": 0, "too_close_to_tell": 1}, "mean_difference": 0.25, "mean_absolute_difference_as_percent_of_the_mean_size": 56.0, "mean_absolute_difference_in_changes_between_members_as_percent_of_their_mean_size": 15.6}, "rev-vdW-DF2 against r²SCAN+rVV10": {"on_each_member's_sign": {"agree": 3, "disagree": 0}, "on_each_pair's_order": {"agree": 2, "disagree": 0, "too_close_to_tell": 1}, "mean_difference": 0.13, "mean_absolute_difference_as_percent_of_the_mean_size": 29.1, "mean_absolute_difference_in_changes_between_members_as_percent_of_their_mean_size": 12.5}, "CCSD(T) on a cluster against r²SCAN+rVV10": {"on_each_member's_sign": {"agree": 1, "disagree": 1, "too_close_to_tell": 1}, "on_each_pair's_order": {"agree": 2, "disagree": 0, "too_close_to_tell": 1}, "mean_difference": 0.373, "mean_absolute_difference_as_percent_of_the_mean_size": 83.6, "mean_absolute_difference_in_changes_between_members_as_percent_of_their_mean_size": 25.0}, "RPBE against r²SCAN+rVV10": {"on_each_member's_sign": {"agree": 0, "disagree": 3}, "on_each_pair's_order": {"agree": 2, "disagree": 0, "too_close_to_tell": 1}, "mean_difference": 0.97, "mean_absolute_difference_as_percent_of_the_mean_size": 217.2, "mean_absolute_difference_in_changes_between_members_as_percent_of_their_mean_size": 56.2}, "ωB97M-V on a cluster against r²SCAN+rVV10": {"on_each_member's_sign": {"agree": 3, "disagree": 0}, "on_each_pair's_order": {"agree": 2, "disagree": 0, "too_close_to_tell": 1}, "mean_difference": 0.227, "mean_absolute_difference_as_percent_of_the_mean_size": 50.7, "mean_absolute_difference_in_changes_between_members_as_percent_of_their_mean_size": 12.5}}}, {"quantity": "the adsorption energy, in eV", "methods_and_checks": ["Plane-wave PAW DFT on slabs in VASP 6.6.1, with no zero-point terms. A learned potential proposed the structures, r²SCAN+rVV10 converged them, and any other method is a single point on those. Where 17 saddles from the same search were set against experiments, mostly for small molecules on silicon and metals, r²SCAN+rVV10's energy from the gas was off by 0.38 eV on average (70% of their mean size), and too low in 16. Against seven measured activation energies of eliminations from silanes, halodisilanes and germanes in the gas, r²SCAN+rVV10 with zero-point terms was off by 0.18 eV on average (8%), and missed our mark on the changes between like reactions (0.28 eV off, or about 100% of their mean size). On those molecules ωB97M-V (7%) and CCSD(T) (5%) met our marks. The highest step of one atom's removal didn't predict the measured activation energies of eight whole etches of Si and SiO₂, and missed our mark. Three of those, all by halogens or their atoms, had a stage for which no path to a stable product was found, and the other five were off by 0.8 eV on average (about 80%). These checks, and any counts of repeated searches, are from calculations in our DFT code, another code. The quickest 26 of 28 steps that were searched afresh in both codes had the same sort of outcome, though in one a search found only a part of the path. Their r²SCAN+rVV10 barriers and other energies differed by a mean 0.018 eV (under 2%), and by at most 0.05 eV but for two reaction energies (0.13 and 0.28 eV), whose searches probably found different products. The other 2 weren't compared. RPBE has no dispersion term, so can put a state that dispersion binds, as it does a large adsorbed molecule, far too high. The methods' agreement is therefore also counted without it. A value “on a cluster” is a hybrid's on the slab, corrected to the named method on a cluster that is cut from it, and so isn't independent of that hybrid's."], "members": [{"member": "0, (*O)₄Si, bond to *O (a back bond)", "note": "Its own record lists a doubt.", "r²SCAN+rVV10": -0.85, "CCSD(T) on a cluster": -0.7, "HSE06-D3(BJ)": -0.76, "rev-vdW-DF2": -0.75, "RPBE": -0.25, "ωB97M-V on a cluster": -0.76}, {"member": "1, (*O)₃SiF, bond to *O (a back bond)", "note": "Its own record lists a doubt.", "r²SCAN+rVV10": -0.92, "CCSD(T) on a cluster": -0.71, "HSE06-D3(BJ)": -0.8, "rev-vdW-DF2": -0.81, "RPBE": -0.29, "ωB97M-V on a cluster": -0.77}, {"member": "2, (*O)₂SiF₂, bond to *O (a back bond)", "note": "Its own record lists a doubt.", "r²SCAN+rVV10": -0.94, "CCSD(T) on a cluster": -0.73, "HSE06-D3(BJ)": -0.79, "rev-vdW-DF2": -0.81, "RPBE": -0.26, "ωB97M-V on a cluster": -0.79}, {"member": "3, (*O)SiF₃, bond to *O (a back bond)", "note": "Its own record lists a doubt.", "r²SCAN+rVV10": -0.91, "CCSD(T) on a cluster": -0.68, "HSE06-D3(BJ)": -0.75, "rev-vdW-DF2": -0.77, "RPBE": -0.19, "ωB97M-V on a cluster": -0.77}], "agreement": {"margin": 0.03, "all methods but CCSD(T) on a cluster and RPBE and ωB97M-V on a cluster": {"on_each_member's_sign": {"agree": 4, "disagree": 0}, "on_each_pair's_order": {"agree": 1, "disagree": 0, "too_close_to_tell": 5}}, "all methods": {"on_each_member's_sign": {"agree": 4, "disagree": 0}, "on_each_pair's_order": {"agree": 0, "disagree": 1, "too_close_to_tell": 5}}, "HSE06-D3(BJ) against r²SCAN+rVV10": {"on_each_member's_sign": {"agree": 4, "disagree": 0}, "on_each_pair's_order": {"agree": 1, "disagree": 0, "too_close_to_tell": 5}, "mean_difference": 0.13, "mean_absolute_difference_as_percent_of_the_mean_size": 14.4, "mean_absolute_difference_in_changes_between_members_as_percent_of_their_mean_size": 85.7}, "rev-vdW-DF2 against r²SCAN+rVV10": {"on_each_member's_sign": {"agree": 4, "disagree": 0}, "on_each_pair's_order": {"agree": 2, "disagree": 0, "too_close_to_tell": 4}, "mean_difference": 0.12, "mean_absolute_difference_as_percent_of_the_mean_size": 13.3, "mean_absolute_difference_in_changes_between_members_as_percent_of_their_mean_size": 50.0}, "CCSD(T) on a cluster against r²SCAN+rVV10": {"on_each_member's_sign": {"agree": 4, "disagree": 0}, "on_each_pair's_order": {"agree": 0, "disagree": 0, "too_close_to_tell": 6}, "mean_difference": 0.2, "mean_absolute_difference_as_percent_of_the_mean_size": 22.1, "mean_absolute_difference_in_changes_between_members_as_percent_of_their_mean_size": 85.7}, "RPBE against r²SCAN+rVV10": {"on_each_member's_sign": {"agree": 4, "disagree": 0}, "on_each_pair's_order": {"agree": 1, "disagree": 1, "too_close_to_tell": 4}, "mean_difference": 0.657, "mean_absolute_difference_as_percent_of_the_mean_size": 72.7, "mean_absolute_difference_in_changes_between_members_as_percent_of_their_mean_size": 146.4}, "ωB97M-V on a cluster against r²SCAN+rVV10": {"on_each_member's_sign": {"agree": 4, "disagree": 0}, "on_each_pair's_order": {"agree": 0, "disagree": 0, "too_close_to_tell": 6}, "mean_difference": 0.132, "mean_absolute_difference_as_percent_of_the_mean_size": 14.6, "mean_absolute_difference_in_changes_between_members_as_percent_of_their_mean_size": 67.9}}}, {"quantity": "the reaction energy, in eV", "methods_and_checks": ["Plane-wave PAW DFT on slabs in VASP 6.6.1, with no zero-point terms. A learned potential proposed the structures, r²SCAN+rVV10 converged them, and any other method is a single point on those. Where 17 saddles from the same search were set against experiments, mostly for small molecules on silicon and metals, r²SCAN+rVV10's energy from the gas was off by 0.38 eV on average (70% of their mean size), and too low in 16. Against seven measured activation energies of eliminations from silanes, halodisilanes and germanes in the gas, r²SCAN+rVV10 with zero-point terms was off by 0.18 eV on average (8%), and missed our mark on the changes between like reactions (0.28 eV off, or about 100% of their mean size). On those molecules ωB97M-V (7%) and CCSD(T) (5%) met our marks. The highest step of one atom's removal didn't predict the measured activation energies of eight whole etches of Si and SiO₂, and missed our mark. Three of those, all by halogens or their atoms, had a stage for which no path to a stable product was found, and the other five were off by 0.8 eV on average (about 80%). These checks, and any counts of repeated searches, are from calculations in our DFT code, another code. The quickest 26 of 28 steps that were searched afresh in both codes had the same sort of outcome, though in one a search found only a part of the path. Their r²SCAN+rVV10 barriers and other energies differed by a mean 0.018 eV (under 2%), and by at most 0.05 eV but for two reaction energies (0.13 and 0.28 eV), whose searches probably found different products. The other 2 weren't compared. RPBE has no dispersion term, so can put a state that dispersion binds, as it does a large adsorbed molecule, far too high. The methods' agreement is therefore also counted without it. A value “on a cluster” is a hybrid's on the slab, corrected to the named method on a cluster that is cut from it, and so isn't independent of that hybrid's."], "members": [{"member": "0, (*O)₄Si, bond to *O (a back bond)", "note": "Its own record lists a doubt. It's to the lowest product found, which is at another bond or site than the path.", "r²SCAN+rVV10": -1.14, "HSE06-D3(BJ)": -1.0, "rev-vdW-DF2": -1.07, "RPBE": -0.88}, {"member": "1, (*O)₃SiF, bond to *O (a back bond)", "note": "Its own record lists a doubt. It's to the lowest product found, which is at another bond or site than the path. The path's own is +0.12 eV in r²SCAN+rVV10.", "r²SCAN+rVV10": -0.41, "HSE06-D3(BJ)": -0.3, "rev-vdW-DF2": -0.34, "RPBE": -0.07}, {"member": "2, (*O)₂SiF₂, bond to *O (a back bond)", "note": "Its own record lists a doubt. It's to the lowest product found, which is at another bond or site than the path. The path's own is -0.41 eV in r²SCAN+rVV10.", "r²SCAN+rVV10": -0.61, "HSE06-D3(BJ)": -0.5, "rev-vdW-DF2": -0.55, "RPBE": -0.39}, {"member": "3, (*O)SiF₃, bond to *O (a back bond)", "note": "Its own record lists a doubt. It's to the lowest product found. The path's own is -0.21 eV in r²SCAN+rVV10.", "r²SCAN+rVV10": -0.28, "HSE06-D3(BJ)": -0.22, "rev-vdW-DF2": -0.31, "RPBE": -0.59}], "agreement": {"margin": 0.03, "all methods but RPBE": {"on_each_member's_sign": {"agree": 4, "disagree": 0}, "on_each_pair's_order": {"agree": 5, "disagree": 0, "too_close_to_tell": 1}}, "all methods": {"on_each_member's_sign": {"agree": 4, "disagree": 0}, "on_each_pair's_order": {"agree": 4, "disagree": 2}}, "HSE06-D3(BJ) against r²SCAN+rVV10": {"on_each_member's_sign": {"agree": 4, "disagree": 0}, "on_each_pair's_order": {"agree": 6, "disagree": 0}, "mean_difference": 0.105, "mean_absolute_difference_as_percent_of_the_mean_size": 17.2, "mean_absolute_difference_in_changes_between_members_as_percent_of_their_mean_size": 8.6}, "rev-vdW-DF2 against r²SCAN+rVV10": {"on_each_member's_sign": {"agree": 4, "disagree": 0}, "on_each_pair's_order": {"agree": 5, "disagree": 0, "too_close_to_tell": 1}, "mean_difference": 0.0425, "mean_absolute_difference_as_percent_of_the_mean_size": 9.4, "mean_absolute_difference_in_changes_between_members_as_percent_of_their_mean_size": 11.2}, "RPBE against r²SCAN+rVV10": {"on_each_member's_sign": {"agree": 4, "disagree": 0}, "on_each_pair's_order": {"agree": 4, "disagree": 2}, "mean_difference": 0.127, "mean_absolute_difference_as_percent_of_the_mean_size": 46.3, "mean_absolute_difference_in_changes_between_members_as_percent_of_their_mean_size": 71.6}}}]}